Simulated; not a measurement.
{"series": "added Cl (2 for each (1×1) cell), on bare (110) faces of the class: compound semiconductor", "what_changes": "the material, and with it the slab's cell and thickness", "about": "These values are gathered from the members' own records, and the series may have further members that aren't given here. A pair of members is compared in the methods that have both. The methods disagree on it if two put it in opposite orders, each by more than any stated margin, and it's otherwise too close to tell if one is within that margin. Signs are counted likewise. A percentage is null where the mean size is within the margin. Agreement between methods doesn't show that they're right.", "quantities": [{"quantity": "the mean energy of 1/2 Cl₂(g) → Cl(surface), in eV", "methods_and_checks": ["r²SCAN+rVV10, on the lowest structures that a search on learned potentials and DFT's relaxations found. A mean or a change counts from the starting surface. RPBE, rev-vdW-DF2 and HSE06 are single points on the r²SCAN+rVV10 structures and lattice, and of those only rev-vdW-DF2 has dispersion. The cell keeps the untreated lattice, so a modified layer can be strained. Energies have no zero-point, thermal or spin–orbit terms, and none is a barrier. Against measurements, r²SCAN+rVV10 overbound atoms on metals by a mean 12% of their bonds (28% for halogens), where RPBE erred by 5%, and its shifts of levels were off by 38%. Both missed our marks. No binding energy was checked on a semiconductor."], "members": [{"member": "bare GaAs(110), at 8.9 per nm²", "note": "Back bonds broken in the cell: 14. Added atoms that lie beneath a neighbour: 2. Atoms other than H, N, O, S and halogens that lie over 1.2 Å from the starting places that they best match: 4 As (up to 7.3 Å; 4 lifted by over 1.5 Å, and at most 3.4) and 2 Ga (up to 7.0 Å; 2 lifted by over 1.5 Å, and at most 3.5). New bonds among the surface's own atoms: 3 As–Ga and 5 As–As.", "r²SCAN+rVV10": -1.8, "RPBE": -1.42, "rev-vdW-DF2": -1.65, "HSE06": -1.6}, {"member": "bare InP(110), at 8.2 per nm²", "note": "Back bonds broken in the cell: 8. Added atoms that lie beneath a neighbour: 2. Atoms other than H, N, O, S and halogens that lie over 1.2 Å from the starting places that they best match: 2 In (up to 7.4 Å; 1 lifted by over 1.5 Å, and at most 4.2) and 3 P (up to 6.2 Å). New bonds among the surface's own atoms: 5 P–P.", "r²SCAN+rVV10": -1.84, "RPBE": -1.42, "rev-vdW-DF2": -1.66, "HSE06": -1.61}, {"member": "bare In₀.₅Ga₀.₅As(110), at 8.2 per nm²", "note": "Back bonds broken in the cell: 13. Added atoms that lie beneath a neighbour: 0. Atoms other than H, N, O, S and halogens that lie over 1.2 Å from the starting places that they best match: 3 As (up to 5.5 Å), 2 Ga (up to 5.1 Å; 1 lifted by over 1.5 Å, and at most 2.4) and 2 In (up to 6.8 Å; 2 lifted by over 1.5 Å, and at most 2.2). New bonds among the surface's own atoms: 6 As–As, 1 As–Ga and 1 As–In.", "r²SCAN+rVV10": -1.83, "RPBE": -1.36, "rev-vdW-DF2": -1.66, "HSE06": -1.57}], "agreement": {"margin": 0.03, "all methods": {"on_each_member's_sign": {"agree": 3, "disagree": 0}, "on_each_pair's_order": {"agree": 0, "disagree": 0, "too_close_to_tell": 3}}, "RPBE against r²SCAN+rVV10": {"on_each_member's_sign": {"agree": 3, "disagree": 0}, "on_each_pair's_order": {"agree": 0, "disagree": 0, "too_close_to_tell": 3}, "mean_difference": 0.423, "mean_absolute_difference_as_percent_of_the_mean_size": 23.2, "mean_absolute_difference_in_changes_between_members_as_percent_of_their_mean_size": null}, "rev-vdW-DF2 against r²SCAN+rVV10": {"on_each_member's_sign": {"agree": 3, "disagree": 0}, "on_each_pair's_order": {"agree": 0, "disagree": 0, "too_close_to_tell": 3}, "mean_difference": 0.167, "mean_absolute_difference_as_percent_of_the_mean_size": 9.1, "mean_absolute_difference_in_changes_between_members_as_percent_of_their_mean_size": null}, "HSE06 against r²SCAN+rVV10": {"on_each_member's_sign": {"agree": 3, "disagree": 0}, "on_each_pair's_order": {"agree": 0, "disagree": 0, "too_close_to_tell": 3}, "mean_difference": 0.23, "mean_absolute_difference_as_percent_of_the_mean_size": 12.6, "mean_absolute_difference_in_changes_between_members_as_percent_of_their_mean_size": null}}}, {"quantity": "the rise of the vacuum level over the slab's inside, in eV", "methods_and_checks": ["r²SCAN+rVV10, on the lowest structures that a search on learned potentials and DFT's relaxations found. A mean or a change counts from the starting surface. RPBE, rev-vdW-DF2 and HSE06 are single points on the r²SCAN+rVV10 structures and lattice, and of those only rev-vdW-DF2 has dispersion. The cell keeps the untreated lattice, so a modified layer can be strained. Energies have no zero-point, thermal or spin–orbit terms, and none is a barrier. Against measurements, r²SCAN+rVV10 overbound atoms on metals by a mean 12% of their bonds (28% for halogens), where RPBE erred by 5%, and its shifts of levels were off by 38%. Both missed our marks. No binding energy was checked on a semiconductor. A rebuilt layer's shift of levels depends on the structure that its search ended in, which all the methods share. In 76 such layers a second search moved it by a mean 22% (0.24 eV) in r²SCAN+rVV10, and by up to 2 eV, with a change of sign. It moved 78 plain overlayers' shifts by a mean 4%, and seven of those by 0.05 to 0.5 eV."], "members": [{"member": "bare GaAs(110), at 8.9 per nm²", "r²SCAN+rVV10": 1.32, "RPBE": 1.35, "rev-vdW-DF2": 1.3, "HSE06": 1.41}, {"member": "bare InP(110), at 8.2 per nm²", "r²SCAN+rVV10": 1.75, "RPBE": 1.75, "rev-vdW-DF2": 1.7, "HSE06": 1.86}, {"member": "bare In₀.₅Ga₀.₅As(110), at 8.2 per nm²", "r²SCAN+rVV10": 1.15, "RPBE": 1.21, "rev-vdW-DF2": 1.2, "HSE06": 1.23}], "agreement": {"margin": 0.03, "all methods": {"on_each_member's_sign": {"agree": 3, "disagree": 0}, "on_each_pair's_order": {"agree": 3, "disagree": 0}}, "RPBE against r²SCAN+rVV10": {"on_each_member's_sign": {"agree": 3, "disagree": 0}, "on_each_pair's_order": {"agree": 3, "disagree": 0}, "mean_difference": 0.03, "mean_absolute_difference_as_percent_of_the_mean_size": 2.1, "mean_absolute_difference_in_changes_between_members_as_percent_of_their_mean_size": 10.0}, "rev-vdW-DF2 against r²SCAN+rVV10": {"on_each_member's_sign": {"agree": 3, "disagree": 0}, "on_each_pair's_order": {"agree": 3, "disagree": 0}, "mean_difference": -0.00667, "mean_absolute_difference_as_percent_of_the_mean_size": 2.8, "mean_absolute_difference_in_changes_between_members_as_percent_of_their_mean_size": 16.7}, "HSE06 against r²SCAN+rVV10": {"on_each_member's_sign": {"agree": 3, "disagree": 0}, "on_each_pair's_order": {"agree": 3, "disagree": 0}, "mean_difference": 0.0933, "mean_absolute_difference_as_percent_of_the_mean_size": 6.6, "mean_absolute_difference_in_changes_between_members_as_percent_of_their_mean_size": 5.0}}}]}